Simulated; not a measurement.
{"property": "how strain changes a hop's barrier", "host": "hcp Ti", "formula": "Ti", "defect": "a vacancy of Ti", "symbol": "v_Ti", "method": "Plane-wave PAW DFT in our DFT code, in a supercell of 96 sites with 4×4×3 k-points, Methfessel–Paxton smearing of 0.2 eV and the defect's own symmetry, at 0 K and without vibrations, dispersion or spin–orbit coupling. The hop is a nearest neighbour's into the vacancy, and no other path was searched. It lies in the basal plane. PBEsol relaxed the atoms to 0.005 eV/Å without strain, and to 0.01 at each strain of the series. The saddle, to twice those forces, came from a minimum-mode search on 2×2×2 k-points that tested its curvature and order once but not its ends, and was mostly followed by relaxations across that mode and our own Newton steps along it. r²SCAN and RPBE each moved the atoms again, without strain. Each method has its own lattice and elastic constants, and its cutoff's middle is 390 eV in PBEsol, 450 eV in r²SCAN and 390 eV in RPBE. Each relaxed cell was searched for lower electronic states of that symmetry. A strained one starts from the unstrained structure and magnetic order, so another form may come lower under strain. Dipoles come from the stress less the perfect supercell's, averaged over the defect's own symmetry.", "known_error": "This kind missed its check against measurements. The main methods missed five measured migration volumes, all small and four of them in metals, by 93% of their mean size on average, and one in its sign. PBEsol came within 15% on average of ten activation volumes of diffusion in Cu, Ag, Au and Al, but those are mostly the vacancy's formation. Five interstitials' anisotropies at rest in bcc metals came within 4% on average, though four were measured only as one range. No compound or saddle's anisotropy was checked. The k-mesh suits the barrier and the migration volume, in which its error mostly cancels, but is coarse for each state's own relaxation volume and dipole. ", "definitions": "Strain and stress are positive in tension. The conventional cell's a lies along x and its b in the plane of x and y, and tensors are listed as xx, yy, zz, yz, xz and xy. The elastic dipole is minus the formation energy's slope in the strain, with the atoms' chemical potentials fixed. The relaxation volume is that energy's slope in the pressure, where 1 Å³ is 6.24 meV/GPa. It's the crystal's change of volume at a fixed number of sites. An atom's listed neighbours are only its nearest, and may leave out bonds that are over about a tenth longer. So these volumes and the series leave out the new site that a vacancy's atom may take elsewhere, which its formation volume and enthalpy would include. The barrier is the saddle's energy over the lowest form's, which needn't lie beside it, and leaves out the defect's formation. The migration dipole is the saddle's less the mean over the lowest form's orientations, and a positive migration volume means that pressure raises the barrier. Under biaxial strain the crystal is a film on the named plane with a free face, and under uniaxial stress a bar along the named direction with free sides, both by linear elasticity. Slopes are for the printed orientation under each equivalent plane or direction. The series takes at each sign the one that lowers the energy most, as if the defect could turn, and does so for the form and the saddle separately, so it gives the easiest copy of this hop, which needn't be enough for long-range travel. The barrier's slopes hold only while a strain splits the lowest form's orientations by less than kT.", "notes": ["In this host the slopes under biaxial strain or uniaxial stress may depend on the k-mesh. In three of eight repeats on a finer k-mesh in non-cubic metals, a single defect's slope under biaxial strain or uniaxial stress moved by 12 to 17%, while its volume held.", "In r²SCAN a first try at the saddle didn't finish, so its limits on the forces are 2.5 times the usual ones."], "host_crystal": {"space_group": "P6_3/mmc", "a_b_c_Å": {"PBEsol": [2.901, 2.901, 4.589], "r²SCAN": [2.935, 2.935, 4.637], "RPBE": [2.967, 2.967, 4.695]}, "volume_per_atom_Å3": {"PBEsol": 16.72, "r²SCAN": 17.3, "RPBE": 17.89}, "bulk_modulus_GPa": {"PBEsol": 120, "r²SCAN": 118, "RPBE": 106}, "elastic_constants_in_PBEsol_GPa": {"C11": 178, "C12": 95, "C13": 82, "C33": 201, "C44": 41, "C66": 41}}, "lowest_form": {"structure_in_PBEsol": {"point_group_within_0.04_Å": "-6m2", "in_words": "A site of Ti, which in the perfect crystal has 12 neighbours at a mean 2.87 Å, is empty, with 12 Ti at 2.80 to 2.90 Å from its middle.", "nearest_atoms_Å": ["Ti 1.44 -0.83 2.25", "Ti 1.44 -0.83 -2.25", "Ti 0.00 1.67 2.25", "Ti -1.44 -0.83 2.25", "Ti 0.00 1.67 -2.25", "Ti -1.44 -0.83 -2.25", "Ti -1.49 2.48 0.00", "Ti -2.90 0.05 0.00", "Ti 1.41 -2.53 0.00", "Ti 2.90 0.05 0.00", "Ti -1.41 -2.53 0.00", "Ti 1.49 2.48 0.00"]}, "elastic_dipole_eV": {"PBEsol": [-4.4, -4.4, -6.4, 0.0, 0.0, 0.0], "r²SCAN": [-3.8, -3.8, -6.9, 0.0, 0.0, 0.0], "RPBE": [-3.6, -3.6, -5.6, 0.0, 0.0, 0.0]}, "relaxation_volume_Å3": {"PBEsol": -6.7, "r²SCAN": -6.6, "RPBE": -6.5}}, "saddle": {"structure_in_PBEsol": {"point_group_within_0.04_Å": "m", "in_words": "A site of Ti, which in the perfect crystal has 12 neighbours at a mean 2.87 Å, is empty, with 1 Ti at 1.91 Å, 10 Ti at 2.71 to 2.96 Å and 1 Ti at 3.15 Å from its middle. The host's other largest moves are Ti by 1.06 Å.", "nearest_atoms_Å": ["Ti 0.71 -1.78 0.00", "Ti 0.00 1.58 2.19", "Ti 0.00 1.58 -2.19", "Ti -1.38 -0.89 2.22", "Ti -1.38 -0.89 -2.22", "Ti -2.81 0.05 0.00", "Ti 1.49 2.45 0.00", "Ti -1.49 2.51 0.00", "Ti 2.94 0.05 0.00", "Ti 1.55 -0.77 2.40", "Ti 1.55 -0.77 -2.40", "Ti -1.66 -2.68 0.00"]}, "change_in_the_cell's_moment_μB": {"PBEsol": 0.0, "r²SCAN": 2.6, "RPBE": 0.0}, "elastic_dipole_eV": {"PBEsol": [-4.7, -6.8, -7.7, 0.0, 0.0, 5.2], "r²SCAN": [-2.0, -6.5, -6.5, 0.0, 0.0, 6.0], "RPBE": [-3.1, -6.0, -6.8, 0.0, 0.0, 5.1]}, "relaxation_volume_Å3": {"PBEsol": -8.5, "r²SCAN": -6.8, "RPBE": -8.0}}, "hop": {"largest_moves_between_its_ends": "Ti by (1.5, -2.5, 0.0) Å", "barrier_eV": {"PBEsol": 0.52, "r²SCAN": 0.53, "RPBE": 0.6}, "migration_dipole_eV": {"PBEsol": [-0.3, -2.4, -1.3, 0.0, 0.0, 5.2], "r²SCAN": [1.8, -2.7, 0.4, 0.0, 0.0, 6.0], "RPBE": [0.5, -2.3, -1.2, 0.0, 0.0, 5.1]}, "migration_volume_Å3": {"PBEsol": -1.8, "r²SCAN": -0.2, "RPBE": -1.5}, "slopes_of_the_barrier": {"meV_per_%_of_biaxial_strain": {"(0 0 1)": {"PBEsol": 16, "r²SCAN": 12, "RPBE": 9}}, "meV_per_%_of_strain_under_uniaxial_stress": {"[1 0 0]": {"PBEsol": -10, "r²SCAN": -27, "RPBE": -17}, "[1 1 0]": {"PBEsol": -52, "r²SCAN": -52, "RPBE": -48}, "[0 1 0]": {"PBEsol": 77, "r²SCAN": 91, "RPBE": 74}}}, "classical_rates_with_an_assumed_prefactor_of_1e13_per_s": {"at_400_°C": {"log10_of_hops_per_s": {"PBEsol": 9.1, "r²SCAN": 9.0, "RPBE": 8.5}, "factor_at_1_GPa_of_pressure": {"PBEsol": 1.2, "r²SCAN": 1.0, "RPBE": 1.2}, "range_of_the_methods_in_decades": 0.6}}}, "agreement_of_the_methods": "Each of the defect's volumes and slopes has 3 methods. Of the 7 that aren't close to zero, they agree on every sign, and their range is a median 20% of the largest size. With PBEsol in VASP at 600 eV, on the same lattice, elastic constants and k-points, the migration volume is -1.8 Å³ against -1.8, which differs by 0% of the host's volume per atom. Its dipole's components change by up to 0.0 eV and its principal values by 0.0, of at most 6.7.", "series_in_PBEsol": {"hydrostatic_pressure": {"volume_change_%": [-1.5, 0.0, 1.5], "pressure_GPa": [1.85, 0.0, -1.74], "lowest_form": {"mean_distance_from_an_empty_site_of_Ti_to_its_neighbours_Å": [2.828, 2.848, 2.867]}, "saddle": {"mean_distance_from_an_empty_site_of_Ti_to_its_neighbours_Å": [2.769, 2.787, 2.804]}, "barrier_eV": [0.496, 0.517, 0.536]}, "biaxial_strain_on_(0 0 1)": {"strain_%": [-2.0, -1.0, 0.0, 1.0, 2.0], "stress_GPa": [-4.26, -2.1, 0.0, 2.02, 3.93], "volume_change_per_unit_strain": 1.18, "lowest_form": {"mean_distance_from_an_empty_site_of_Ti_to_its_neighbours_Å": [2.826, 2.837, 2.848, 2.859, 2.869]}, "saddle": {"mean_distance_from_an_empty_site_of_Ti_to_its_neighbours_Å": [2.763, 2.777, 2.787, 2.797, 2.811]}, "barrier_eV": [0.461, 0.494, 0.517, 0.526, 0.519]}, "uniaxial_stress_along_[1 0 0]_unless_another_is_named": {"strain_%": [-1.0, 0.0, 1.0], "stress_GPa": [-1.24, 0.0, 1.11], "volume_change_per_unit_strain": 0.34, "lowest_form": {"mean_distance_from_an_empty_site_of_Ti_to_its_neighbours_Å": [2.845, 2.848, 2.851]}, "saddle": {"direction": ["[0 1 0]", null, "[1 1 0]"], "mean_distance_from_an_empty_site_of_Ti_to_its_neighbours_Å": [2.788, 2.787, 2.787]}, "barrier_eV": [0.438, 0.517, 0.46]}}, "run_times": ["PBEsol relaxation and search for lower states of the perfect supercell, in our DFT code (96 atoms): 50 s on 32 vCPUs (AMD EPYC).", "PBEsol relaxation and search for lower states, in our DFT code (95 atoms): 124 s on 32 vCPUs (AMD EPYC).", "PBEsol relaxations and searches for lower states under strain of the perfect supercell, in our DFT code, 5 runs (96 atoms): 106 to 193 s each on 32 vCPUs (AMD EPYC).", "PBEsol relaxations and searches for lower states under strain, in our DFT code, 3 runs (95 atoms): 227 to 453 s each on 32 vCPUs (AMD EPYC).", "PBEsol saddle search, in our DFT code (95 atoms): 400 s on 32 vCPUs (AMD EPYC).", "PBEsol saddle search and search for lower states, in our DFT code (95 atoms): 367 s on 32 vCPUs (AMD EPYC).", "PBEsol saddle searches and searches for lower states under strain, in our DFT code, 3 runs (95 atoms): 813 to 1,510 s each on 32 vCPUs (AMD EPYC).", "r²SCAN relaxation and search for lower states of the perfect supercell, in our DFT code (96 atoms): 77 s on 32 vCPUs (AMD EPYC).", "r²SCAN relaxation and search for lower states, in our DFT code (95 atoms): 240 s on 32 vCPUs (AMD EPYC).", "r²SCAN saddle search and search for lower states, in our DFT code, 2 runs (95 atoms): 1,678 to 10,562 s each on 32 vCPUs (AMD EPYC).", "RPBE relaxation and search for lower states of the perfect supercell, in our DFT code (96 atoms): 51 s on 32 vCPUs (AMD EPYC).", "RPBE relaxation and search for lower states, in our DFT code (95 atoms): 124 s on 32 vCPUs (AMD EPYC).", "RPBE saddle search and search for lower states, in our DFT code (95 atoms): 714 s on 32 vCPUs (AMD EPYC)."]}